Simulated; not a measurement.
{"formula": "Ti2PdIn", "space_group": "P4/mmm", "property": "Bader charges", "method": {"name": "r²SCAN, with Bader's analysis of the density", "program": "our DFT code", "known_error": "In our tests on over 100 crystals, our DFT code's and VASP's mean charges of an element differed by 0.01 e in the median, and by about 0.3 e at most, in perchlorates, where our DFT code's match a calculation with all the electrons."}, "notes": ["A Bader charge is not an oxidation state: in a salt it's usually smaller, and in an alloy it also counts how the atoms share the space.", "Our own script averages the atoms' charges, and gives any maximum of the density on a bond between two like atoms of a non-metal or metalloid to those atoms.", "Electrons between the atoms, as in an electride, count as an atom's unless the density has a maximum there.", "The remaining notes are on the crystal's structure and ground state.", "r²SCAN can give a metal moments that are too large, or that the real one lacks, and can choose the wrong order."], "caution": "The crystal's structure or ground state is in some doubt; see the notes after the results.", "values": {"mean_charges_e": {"Ti": 1.05, "Pd": -1.5, "In": -0.6}, "mean_basin_volumes_Å3": {"Ti": 12.4, "Pd": 22.8, "In": 21.4}}, "structure": {"cell": {"a": 4.038, "c": 4.229}, "sites": [["Ti", "2e", 0, 0.5, 0.5], ["Pd", "1a", 0, 0, 0], ["In", "1c", 0.5, 0.5, 0]], "relaxed_in": "r²SCAN", "starting_structure": "a calculated one from the Alexandria database"}, "ground_state": {"method": "r²SCAN", "program": "our DFT code", "energy_above_hull_meV_per_atom": 11, "magnetic_order": "antiferromagnetic", "kind_of_order_is_decided_in_this_method": false}, "notes_on_the_results": {"notes": ["The remaining notes are on the crystal's structure and ground state.", "The magnetic order is undecided, since the lowest states are too close to rank with confidence."]}, "run_times": {"this_property": ["Our DFT code, r²SCAN single point with Bader charges (8 atoms, 1,728 k-points, spin-polarised): 28 s on 16 vCPUs (AMD EPYC)."]}}